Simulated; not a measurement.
{"formula": "LaSc5", "space_group": "Cm", "property": "relaxed structure and formation energy", "method": {"name": "r²SCAN", "program": "dft", "known_error": "On alloys and other crystals with few anions or none in our tests, it missed measured formation enthalpies by 0.05 eV per atom and volumes by 1.5% on average. Its competing phases and elements may have used any of our builds. Put on one zero, their energies agreed within 0.13 meV per atom in nine of ten, but about one magnetic run in fifty ended in another state."}, "notes": ["A learned potential took the relaxation's first steps, and DFT finished it. No distortion of lower symmetry was looked for, except any that an order of spins or orbitals brings, so the crystal may be unstable against one.", "The hull is built from a list of measured and predicted phases of these elements, in the same method. Most of those were relaxed by a learned potential and then loosely by DFT, which in a few left the potential's cell as it was.", "In our tests the cohesive energies of 22 transition metals missed by 0.4 eV per atom on average, and a compound carries its elements' errors in proportion.", "The states at the Fermi level are averaged over about 0.1 eV.", "A label such as Sc1 counts that element's sites, in the structure's order.", "The formation energy is relative to double hcp La and hcp Sc (ferromagnetic in r²SCAN, unlike the real metal; the moments lower that metal by about 40 meV per Sc atom).", "Our list of phases has no other structure of this formula, so none was compared.", "r²SCAN can give a metal moments that are too large, or that the real one lacks, and can choose the wrong order."], "values": {"formation_energy_eV_per_atom": 0.065, "energy_above_hull_meV_per_atom": 65, "cohesive_energy_eV_per_atom": 3.95, "band_gap_eV": 0.0, "states_at_fermi_level_per_eV_per_atom": 1.06, "unenhanced_sommerfeld_coefficient_mJ_per_K2_per_mol_of_atoms": 2.49, "density_g_per_cm3": 3.74, "volume_Å3_per_atom": 26.88, "magnetic_order": "antiferromagnetic", "kind_of_order_is_decided_in_this_method": true, "net_moment_μB_per_formula_unit": 0.0, "dimensions_of_bonding": 3, "is_polar": true, "nearest_neighbours_Å": {"Sc–Sc": 3.18, "La–Sc": 3.27}, "neighbours": {"La": "10 Sc at 3.27 to 3.52 Å and 2 La at 3.40 Å [anticuboctahedron]", "Sc1": "11 Sc at 3.24 to 3.40 Å and 1 La at 3.49 Å [anticuboctahedron]", "Sc2": "10 Sc at 3.18 to 3.40 Å and 2 La at 3.52 Å [anticuboctahedron]", "Sc3": "10 Sc at 3.18 to 3.49 Å and 2 La at 3.37 Å [anticuboctahedron]", "Sc4": "10 Sc at 3.19 to 3.49 Å and 2 La at 3.43 Å [anticuboctahedron]", "Sc5": "3 La (1 at 3.27 and 2 at 3.42 Å) and 9 Sc at 3.28 to 3.46 Å [anticuboctahedron]"}, "lowest_mixture_of_other_formulas": [{"formula": "Sc", "share_of_atoms": 0.833}, {"formula": "La", "share_of_atoms": 0.167}], "energy_above_that_mixture_meV_per_atom": 65}, "structure": {"cell": {"a": 12.247, "b": 3.402, "c": 7.978, "beta": 103.98}, "sites": [["La", "2a", 0, 0, 0], ["Sc", "2a", 0.0579, 0, 0.5931], ["Sc", "2a", 0.3289, 0, 0.6471], ["Sc", "2a", 0.3835, 0, 0.2775], ["Sc", "2a", 0.675, 0, 0.333], ["Sc", "2a", 0.7256, 0, 0.9251]], "relaxed_in": "r²SCAN", "before_relaxation": {"source": "a calculated one from the Alexandria database", "space_group": "Cm", "cell": {"a": 12.137, "b": 3.41, "c": 7.875, "beta": 103.47}, "sites": [["La", "2a", 0, 0, 0], ["Sc", "2a", 0.0525, 0, 0.5959], ["Sc", "2a", 0.3262, 0, 0.6485], ["Sc", "2a", 0.3787, 0, 0.2779], ["Sc", "2a", 0.6683, 0, 0.3355], ["Sc", "2a", 0.7215, 0, 0.9242]]}}, "notes_on_the_results": {"notes": ["The relaxed crystal is itself among the listed phases, one from Alexandria."]}, "run_times": {"relaxation_and_ground_state": ["The learned potential PET-MAD, first guess at the structure, which DFT may not use (6 atoms): 12 s on 4 vCPUs (AMD EPYC).", "r²SCAN single point, 7 runs (6 atoms): from 19 s (288 k-points, light settings) to 1.8 min (288 k-points, spin-polarised, light settings) on 4 vCPUs (AMD EPYC), summing to 8.0 min.", "r²SCAN single point, 22 runs (spin-polarised): from 39 s to 3.2 min (both of those: 12 atoms, 144 k-points, light settings) on 16 vCPUs (AMD EPYC), summing to 29 min.", "r²SCAN relaxation, 2 runs (spin-polarised): 75 s (6 atoms, 240 k-points, 8 steps) and 79 s (12 atoms, 120 k-points, 6 steps) on 16 vCPUs (AMD EPYC).", "r²SCAN single point with band energies (12 atoms, 288 k-points, bands at 204 k-points, spin-polarised): 1.9 min on 16 vCPUs (AMD EPYC).", "Together these used 9.5 vCPU-hours."]}}